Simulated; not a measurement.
{"formula": "InGaAl2S6", "space_group": "C2/c", "property": "elastic stiffness", "method": {"name": "r²SCAN, from the stresses under strains of about 1% with the atoms relaxed, at 0 K", "program": "dft", "known_error": "In our tests of r²SCAN on semiconductors and insulators without moments, the bulk modulus was typically 6% from the measured one (167 crystals), and the shear modulus 4%, mostly too high (57)."}, "notes": ["The constants are the independent ones, in Voigt's notation, with x along a and y in the plane of a and b.", "The first three moduli are a polycrystal's, as Hill's means of Reuss's and Voigt's bounds, and they give the sound speeds and the Debye temperature. The hydrostatic bulk modulus is a single crystal's, in the limit of zero pressure. The minimum conductivity is Cahill's estimate of what vibrations alone would carry in the same solid fully disordered, at high temperature, and isn't the crystal's.", "An elastically stable crystal can still have unstable vibrations.", "The remaining notes are on the crystal's structure and ground state.", "The gap in r²SCAN is typically 20 to 30% too narrow, by our tests."], "caution": "Some of these results are doubtful; see the notes after them.", "values": {"bulk_modulus_GPa": 26.9, "shear_modulus_GPa": 15.2, "young_modulus_GPa": 38.3, "poisson_ratio": 0.26, "elastically_stable": true, "elastic_constants_GPa": {"C11": 46.8, "C12": 20.4, "C13": 23.3, "C22": 24.7, "C23": 23.5, "C33": 73.3, "C44": 15.7, "C55": 27.7, "C66": 21.3, "C15": 11.7, "C25": 4.5, "C35": -6.0, "C46": 3.8}, "density_g_per_cm3": 3.08, "hydrostatic_bulk_modulus_GPa": 22.9, "bulk_modulus_bounds_GPa": [22.9, 31.0], "shear_modulus_bounds_GPa": [12.2, 18.1], "universal_anisotropy_index": 2.8, "bulk_over_shear_modulus": 1.77, "young_moduli_along_x_y_z_GPa": [26.6, 12.8, 45.3], "linear_compressibilities_along_x_y_z_per_TPa": [8.71, 36.8, -1.74], "longitudinal_sound_speed_km_per_s": 3.91, "transverse_sound_speed_km_per_s": 2.22, "mean_sound_speed_km_per_s": 2.47, "debye_temperature_K": 258, "minimum_lattice_thermal_conductivity_W_per_m_K": 0.57}, "structure": {"cell": {"a": 13.056, "b": 11.873, "c": 6.667, "beta": 116.07}, "sites": [["In", "4e", 0, 0.2271, 0.25], ["Ga", "4e", 0, 0.8191, 0.25], ["Al", "8f", 0.2023, 0.428, 0.2238], ["S", "8f", 0.104, 0.0941, 0.593], ["S", "8f", 0.1336, 0.2528, 0.0793], ["S", "8f", 0.1445, 0.4275, 0.4915]], "relaxed_in": "r²SCAN", "starting_structure": "a calculated one from the Alexandria database"}, "ground_state": {"method": "r²SCAN", "program": "dft", "energy_above_hull_meV_per_atom": 101, "magnetic_order": "none"}, "notes_on_the_results": {"notes": ["The crystal is so anisotropic that its polycrystal's moduli are only a rough guide."]}, "run_times": {"this_property": ["r²SCAN relaxation in a fixed cell for the elastic constants, 9 runs (20 atoms, 45 k-points): from 16 s to 37 s (both of those: 7 steps) on 16 vCPUs, summing to 3.6 min."]}}